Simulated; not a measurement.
{"formula": "TaSe2", "space_group": "P6_3/mmc", "property": "refractive index and optical absorption", "method": {"name": "r²SCAN+rVV10 by independent particles, moved to HSE06's gap, without excitons, local fields, phonons or spin–orbit coupling", "program": "dft", "known_error": "In our test on PbTe, whose gap spin–orbit coupling nearly closes, this method falsely made it a solar cell of 28% efficiency."}, "notes": ["Spin–orbit coupling, which is left out, may change the gap and this spectrum.", "The onsets share the error of HSE06's gap. In our one test on a magnet of a 4d or 5d metal HSE06's gap was about 2 eV wider than the measured one, and in 44 magnetic insulators of 3d metals it missed by 0.7 eV on average.", "The remaining notes are on the crystal's structure and ground state.", "The ground state's band edges weren't searched for again with spin–orbit coupling, so its gap with that may be too wide. The ground state's two gaps alone don't show whether spin–orbit coupling has inverted the bands.", "The magnetic orders were compared without spin–orbit coupling, which is strong on Ta, and can change which is lowest.", "r²SCAN+rVV10 can choose the wrong magnetic order, or give one to a crystal that really has none."], "caution": "Some of these results are doubtful; see the notes after them.", "structure": {"cell": {"a": 3.45, "c": 13.07}, "sites": [["Ta", "2c", "1/3", "2/3", 0.25], ["Se", "4f", "1/3", "2/3", 0.6224]], "relaxed_in": "r²SCAN+rVV10", "starting_structure": "a calculated one from the Materials Project"}, "values": {"refractive_index_at_long_wavelengths": 4.57, "electronic_permittivity": 20.9, "refractive_index_at_589_nm": 2.89, "refractive_index_at_589_nm_by_polarisation": {"across c": 2.94, "along c": 2.78}, "birefringence_at_long_wavelengths": 1.917, "birefringence_at_589_nm": 0.416, "abbe_number": null, "onset_of_direct_absorption_at_1_per_μm_eV": 0.57, "onset_above_band_gap_eV": 0.1, "onset_of_direct_absorption_at_10_per_μm_eV": 0.71, "direct_absorption_at_589_nm_per_μm": 11, "efficiency_of_an_ideal_solar_cell_0.5_μm_thick_by_direct_absorption_percent": 12.7}, "ground_state": {"method": "r²SCAN+rVV10", "program": "dft", "energy_above_hull_meV_per_atom": 0, "magnetic_order": "antiferromagnetic"}, "notes_on_the_results": {"notes": ["Spin–orbit coupling takes much of r²SCAN+rVV10's gap, so this spectrum, which lacks it, may be far from the real one.", "Every transition is moved up by 0.31 eV, which makes the least direct gap 0.57 eV, as in HSE06. The band gap in HSE06 is 0.47 eV, and without phonons nothing is absorbed between the two.", "The transition across r²SCAN+rVV10's least direct gap is weak: its Kane energy 2|p|²/m is 0.52 eV, as a mean over polarisations (0.77 across c and 0.03 along c). That is summed over the 2 transitions within about 0.03 eV of the lowest. The first transition at that point whose mean Kane energy is 1 eV or more lies 2.76 eV higher.", "Some polarisation reaches 1 per μm at 0.57 eV, and at 0.69 eV all of them do, a spread of 0.11 eV. By axis, it is first reached at 0.57 eV across c and 0.69 eV along c.", "Up to 8 eV, the mean ε₂, smoothed, has peaks of 29 at 0.8 eV, 7.8 at 3.5 eV and 14 at 4.8 eV.", "Light of 589 nm lies above the direct gap, so the index there is the real part of a complex one, which we haven't tested and which can change fast with the wavelength. The mean index rises by 0.2719 from 656 to 486 nm, for an Abbe number of 7.0, which doesn't count, since the crystal absorbs at or near those wavelengths.", "Sunlight (AM1.5G) offers 66.8 mA/cm² above the band gap of 0.47 eV, of which a film 500 nm thick on a mirror, with no reflection at its front, absorbs 63.5. With only the radiative loss of a perfect absorber with that gap, a film's efficiency would be 12.7%. That is as uncertain as the absorption near the edge.", "The shift exceeds the gap that it corrects, so the strength of the absorption near the edge is uncertain. Where that absorption is strong, the index is uncertain too, even at long wavelengths. In a magnet one shift for all transitions is crude, and those within an ion's own shell, which colour many such crystals, are missing. Its magnetic order, with its orbitals, has less symmetry than the given structure, and so adds to any difference between polarisations. Domains, or warmth, would average that part out. Local fields would lower the index and the absorption most for light polarised perpendicular to its layers. In our tests on four layered semiconductors, that index less the one within the layers was 0.2 to 0.6 too high, so a large birefringence may be half the real one, and a small one many times too small or of the wrong sign.", "The order of its spins splits polarisations that the given structure makes alike, so the spread of the onsets is unsure, and the birefringence may owe something to that order.", "HSE06 can hold up moments and open a false gap in a compound of a 4d or 5d metal that is really a metal, as many ruthenates and molybdates are.", "The remaining notes are on the crystal's structure and ground state.", "In its magnetic order, a distortion shifts atoms by up to 0.02 Å, which is averaged out in the structure that is given.", "Calculated moments can open a gap as narrow as this crystal's in one that is really a metal, as r²SCAN's do in TaSe₂, though a real gap may also be wider."]}, "run_times": {"this_property": ["HSE06 single point with band energies, 3 runs (24 atoms, 12 k-points, spin-polarised): from 5.4 min (bands at 4 k-points) to 8.5 min (bands at 7 k-points) on 32 vCPUs (AMD EPYC), summing to 21 min.", "PBEsol+U single point (24 atoms, 6 k-points, spin-polarised): 22 s on 4 vCPUs (AMD EPYC).", "HSE06 single point (24 atoms, 12 k-points, spin-polarised): 7.8 min on 16 vCPUs (AMD EPYC).", "r²SCAN+rVV10 single point with independent-particle optics, 2 runs (24 atoms, 256 k-points, spin-polarised): 2.6 min (1 k-point for the optics, 70 empty bands) and 2.0 h (141 empty bands) on 16 vCPUs.", "Together these used 46 vCPU-hours."]}}